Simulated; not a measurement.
{"material": "amorphous SiO₂/largely crystalline HfO₂ with an oxide layer of 50% In and 50% Mo", "family": "dipole layers between amorphous silica and largely crystalline hafnia", "design": {"dopant": "Mo", "codopant": "In", "share": 50}, "added_cations_1e14_per_cm2": {"In": 3.63, "Mo": 3.63}, "method": "Learned potentials made this structure. NEP89 quenched the two films, and PET-MAD relaxed them, and then, with every mass set to 25 u, melted the middle of the stack at 5000 K, held it at 3200 K for 4.5 ps, cooled it to 1400 K in 9 ps and then to 100 K, and relaxed it. r²SCAN at 500 eV (PAW, Γ point, dipole correction) then relaxed it for up to 12 steps, towards 0.12 eV/Å. Atoms tagged 0 stayed where the potentials put them, and those tagged 2 moved as one body. The undoped stacks' and crystalline oxides' values were calculated beforehand in the DFT code, with the same PAW files. A threshold shift is the vacuum step of a blank, which is the same stack with a layer of HfO₂, less this stack's.", "check_against_measurements": "This method missed its check: for six elements, differences between mean shifts were 0.32 V off, where 0.25 was allowed and predicting no change gives 0.44. That supports a large change's direction, and not its size. The other quantities are unchecked. No measured shift was compared for In. No measured shift was compared for Mo.", "limits": "There is no silicon channel, gate metal or fixed charge, and the layer was put at the interface by hand. The potentials have no explicit long-range electrostatics. PET-MAD's energies favour large dipoles more than r²SCAN's do, so it probably exaggerates differences between layers. The slab's free faces can set its gap. The melt's height is fixed by an assumed volume for each oxide, which the added thickness mostly repeats.", "note": "This is one small glass. Its step scatters from glass to glass by 0.6 to 1.2 V, depending on the layer, so only the mean of many is a prediction. A state's shares are as the DFT code divides it among the atoms, and another division would give other shares.", "zero_of_the_shifts": "The blank only adds HfO₂ to HfO₂, which should shift nothing, yet its vacuum step lies 0.26 ± 0.05 V from that of the stack with no layer, for an unknown cause. So the zero of these shifts is unsure by about that much, and those from the blank were mostly more negative than the measured ones. This layer's mean shift is negative from the blank and positive from the stack with no layer, so the calculation doesn't show which way it moves a threshold.", "threshold_shift_of_all_cells_V": {"mean": -0.236, "standard_error": 0.079, "cells": 126, "mean_from_the_stack_with_no_layer": 0.022}, "r2SCAN": {"vacuum_step_hafnia_less_silica_eV": -1.69, "slab_gap_eV": 2.208, "highest_filled_state_shares": {"O": 0.96, "Si": 0.03, "Hf": 0.0, "Mo": 0.0, "In": 0.01}, "lowest_empty_state_shares": {"O": 0.4, "Si": 0.0, "Hf": 0.01, "Mo": 0.54, "In": 0.04}, "threshold_shift_V": 1.236, "largest_force_left_eV_per_angstrom": 0.247, "dopants": {"In": {"effective_coordination_number": 4.94, "oxygen_bond_angstrom": 2.136, "share_of_its_oxygens_on_Si": 0.15, "share_of_its_oxygens_on_Hf": 0.5}, "Mo": {"effective_coordination_number": 4.64, "oxygen_bond_angstrom": 1.836, "share_of_its_oxygens_on_Si": 0.37, "share_of_its_oxygens_on_Hf": 0.16}}, "Si_O_Si_bridges": 42, "oxygens_on_one_Si": 12, "O_O_bonds": 0}, "structure_from_the_learned_potentials": {"cell_angstrom": [10.5, 10.5, 30.0], "elements": "O O Si Si Si O O O Si O O Si O O Si O Si O Si Si O O O O O Si O Si O O O O Si O Si Si O O Si O O O O Si O O O O O O Si O O Si O O O O O O Si O Si O Si Si O O O Si Si O O O O O O O Hf O O Hf O Hf O Hf Hf O Hf O Hf Hf O O Hf O O O Hf O O O O O O Hf O O Hf O O Hf O O Hf O Hf O Hf O Hf Hf Hf O Hf O Hf O O O Hf O O O O O O O O O Hf O O Hf Mo O Mo O In O O O In O O O O Mo O O In O O O O Mo In O O O", "tags": "11100011100110011011101000011110000000100010011110101111001111101011100022111121112122111221121122212221122111211111211112212211121212112211111211111111111111111111111111", "positions_angstrom": [[2.39, 3.202, 19.202], [9.572, 0.697, 10.606], [0.57, 6.325, 10.932], [5.177, 0.056, 6.826], [10.236, 8.836, 7.212], [8.065, 0.122, 8.525], [2.516, 3.908, 12.003], [2.092, 0.531, 10.743], [6.55, 2.698, 11.255], [1.141, 4.42, 7.605], [4.697, 5.555, 5.645], [1.105, 3.448, 11.314], [8.161, 2.873, 11.344], [2.021, 5.082, 5.241], [1.091, 3.98, 6.039], [1.673, 6.828, 12.014], [10.49, 10.172, 16.878], [6.965, 6.523, 6.789], [9.036, 10.017, 9.656], [4.874, 4.81, 9.445], [1.189, 6.403, 9.414], [5.476, 10.496, 8.389], [8.025, 6.746, 9.192], [4.266, 1.364, 6.427], [8.49, 2.088, 6.796], [3.159, 6.142, 5.771], [2.283, 10.496, 5.455], [5.097, 0.594, 9.82], [0.225, 4.767, 11.141], [1.455, 2.806, 9.865], [5.051, 6.3, 10.06], [9.384, 10.019, 6.416], [2.674, 8.983, 5.969], [4.204, 9.258, 6.546], [2.622, 1.268, 6.439], [8.585, 3.684, 6.452], [8.774, 4.814, 7.633], [2.877, 6.382, 7.358], [2.394, 1.546, 9.511], [6.706, 0.15, 6.22], [2.934, 7.616, 5.087], [1.292, 8.655, 6.801], [9.415, 10.047, 15.702], [8.154, 0.487, 6.947], [1.854, 2.555, 5.861], [8.13, 9.005, 10.537], [3.254, 4.654, 9.246], [10.207, 1.047, 17.724], [5.76, 3.768, 10.333], [9.471, 7.399, 7.019], [3.56, 4.632, 12.968], [7.084, 4.106, 5.862], [6.965, 6.914, 11.661], [9.259, 1.727, 11.843], [6.352, 1.235, 10.577], [4.342, 7.576, 12.341], [10.009, 3.853, 5.606], [5.543, 4.683, 8.009], [4.419, 9.96, 10.781], [9.671, 7.076, 11.19], [8.168, 7.396, 10.668], [4.96, 5.127, 12.356], [3.202, 10.427, 11.761], [2.164, 1.002, 7.999], [5.36, 6.575, 11.632], [2.068, 5.464, 8.422], [0.202, 2.441, 12.178], [3.998, 1.795, 9.604], [3.145, 5.793, 14.038], [8.352, 6.4, 7.651], [6.032, 5.204, 6.535], [10.206, 9.215, 8.792], [9.374, 3.217, 23.268], [1.868, 10.078, 22.65], [7.457, 8.678, 18.045], [7.628, 3.36, 18.813], [5.117, 6.242, 15.885], [7.561, 6.638, 19.649], [3.31, 8.478, 23.098], [7.032, 0.722, 20.078], [7.713, 4.365, 21.3], [6.28, 10.288, 18.479], [9.952, 8.562, 24.913], [5.9, 3.642, 21.981], [1.898, 1.483, 24.574], [3.079, 1.442, 22.912], [3.329, 9.64, 16.164], [5.037, 5.662, 21.974], [8.858, 1.629, 19.068], [4.128, 3.26, 23.064], [8.685, 1.299, 23.064], [3.44, 8.354, 19.169], [2.964, 7.957, 21.127], [6.809, 4.634, 23.809], [6.036, 10.405, 21.847], [1.501, 10.294, 16.311], [9.765, 6.912, 23.027], [7.211, 7.625, 24.839], [5.936, 6.498, 23.888], [4.775, 1.229, 18.177], [9.879, 10.053, 22.773], [1.503, 3.434, 22.775], [1.979, 8.53, 24.728], [6.811, 1.897, 22.46], [8.1, 5.657, 14.362], [0.625, 6.804, 24.488], [1.722, 6.694, 22.789], [1.891, 1.554, 21.133], [6.11, 7.333, 20.922], [2.412, 4.915, 21.065], [1.891, 4.909, 24.797], [3.39, 1.454, 19.59], [9.842, 1.682, 21.204], [6.337, 0.897, 14.726], [0.534, 10.391, 20.969], [4.839, 9.058, 17.542], [8.718, 5.122, 23.029], [10.066, 3.372, 19.233], [0.9, 3.329, 20.74], [4.959, 3.618, 20.19], [1.076, 6.621, 20.785], [3.022, 5.054, 23.089], [0.51, 3.266, 24.469], [10.081, 6.46, 19.074], [8.381, 8.421, 23.434], [9.894, 1.301, 24.756], [9.002, 8.278, 19.4], [10.206, 5.041, 21.241], [0.198, 8.387, 20.746], [7.378, 10.215, 23.432], [3.68, 4.867, 19.37], [9.915, 5.092, 24.809], [4.651, 4.358, 17.639], [5.395, 8.27, 22.651], [7.422, 6.722, 22.463], [5.253, 9.18, 20.131], [3.94, 6.645, 24.15], [4.306, 10.402, 23.336], [2.412, 10.174, 19.449], [9.447, 10.231, 19.714], [8.681, 4.892, 19.606], [7.634, 8.795, 21.179], [4.878, 6.694, 19.216], [0.686, 10.151, 24.362], [2.636, 7.721, 13.428], [10.307, 5.595, 16.166], [4.105, 4.787, 15.785], [8.71, 1.006, 13.132], [8.432, 1.157, 15.111], [5.479, 3.251, 15.645], [4.463, 1.188, 21.209], [7.642, 5.559, 17.189], [6.193, 7.079, 17.548], [2.623, 8.094, 17.301], [10.334, 8.737, 17.75], [3.759, 3.54, 14.193], [3.816, 8.59, 14.626], [8.674, 4.974, 15.787], [1.426, 7.638, 14.653], [8.609, 3.185, 15.695], [0.933, 6.946, 17.24], [3.868, 1.025, 15.444], [5.892, 2.625, 12.763], [2.222, 6.502, 19.102], [2.322, 9.361, 12.593], [4.938, 1.799, 14.205], [6.112, 2.818, 17.584], [2.578, 5.068, 16.53], [7.461, 1.098, 17.449], [3.905, 0.948, 12.851]]}, "structure_after_r2SCAN": {"cell_angstrom": [10.5, 10.5, 30.0], "elements": "O O Si Si Si O O O Si O O Si O O Si O Si O Si Si O O O O O Si O Si O O O O Si O Si Si O O Si O O O O Si O O O O O O Si O O Si O O O O O O Si O Si O Si Si O O O Si Si O O O O O O O Hf O O Hf O Hf O Hf Hf O Hf O Hf Hf O O Hf O O O Hf O O O O O O Hf O O Hf O O Hf O O Hf O Hf O Hf O Hf Hf Hf O Hf O Hf O O O Hf O O O O O O O O O Hf O O Hf Mo O Mo O In O O O In O O O O Mo O O In O O O O Mo In O O O", "tags": "11100011100110011011101000011110000000100010011110101111001111101011100022111121112122111221121122212221122111211111211112212211121212112211111211111111111111111111111111", "positions_angstrom": [[2.874, 2.887, 19.191], [9.614, 0.698, 10.565], [0.582, 6.287, 10.929], [5.177, 0.056, 6.826], [10.236, 8.836, 7.212], [8.065, 0.122, 8.525], [2.579, 3.781, 12.033], [2.079, 0.403, 10.744], [6.559, 2.616, 11.24], [1.141, 4.42, 7.605], [4.697, 5.555, 5.645], [1.144, 3.386, 11.342], [8.166, 2.823, 11.324], [2.021, 5.082, 5.241], [1.091, 3.98, 6.039], [1.673, 6.785, 12.024], [10.64, 9.746, 16.565], [6.965, 6.523, 6.789], [9.042, 10.012, 9.648], [4.868, 4.747, 9.443], [1.199, 6.402, 9.42], [5.476, 10.496, 8.389], [8.025, 6.747, 9.192], [4.266, 1.364, 6.427], [8.49, 2.088, 6.796], [3.159, 6.142, 5.771], [2.283, 10.496, 5.455], [5.089, 0.517, 9.84], [0.3, 4.724, 11.15], [1.462, 2.725, 9.9], [5.072, 6.212, 10.104], [9.384, 10.019, 6.416], [2.674, 8.983, 5.969], [4.204, 9.258, 6.546], [2.622, 1.268, 6.439], [8.585, 3.684, 6.452], [8.774, 4.814, 7.633], [2.877, 6.382, 7.358], [2.383, 1.46, 9.537], [6.706, 0.15, 6.22], [2.934, 7.616, 5.087], [1.292, 8.655, 6.801], [9.504, 9.623, 15.447], [8.154, 0.487, 6.947], [1.854, 2.555, 5.861], [8.158, 8.994, 10.549], [3.243, 4.632, 9.247], [10.388, 0.63, 17.408], [5.738, 3.675, 10.324], [9.471, 7.399, 7.019], [3.648, 4.486, 12.986], [7.084, 4.106, 5.862], [6.998, 6.885, 11.676], [9.278, 1.69, 11.82], [6.356, 1.144, 10.589], [4.369, 7.441, 12.366], [10.009, 3.853, 5.606], [5.543, 4.683, 8.009], [4.419, 9.847, 10.765], [9.684, 7.028, 11.185], [8.19, 7.384, 10.668], [5.059, 5.012, 12.4], [3.203, 10.303, 11.756], [2.164, 1.002, 7.999], [5.421, 6.457, 11.662], [2.068, 5.464, 8.422], [0.2, 2.417, 12.209], [3.982, 1.714, 9.673], [3.179, 5.651, 13.998], [8.352, 6.4, 7.651], [6.032, 5.204, 6.535], [10.206, 9.215, 8.792], [9.828, 2.787, 23.168], [2.323, 9.648, 22.549], [7.802, 8.327, 18.013], [8.107, 3.098, 18.553], [5.21, 5.995, 15.736], [8.136, 6.242, 19.609], [3.765, 8.048, 22.997], [7.493, 0.377, 19.924], [8.174, 3.907, 21.188], [6.644, 9.953, 18.374], [10.407, 8.132, 24.812], [6.365, 3.166, 21.843], [2.353, 1.053, 24.474], [3.534, 1.012, 22.811], [3.525, 9.47, 16.182], [5.427, 5.196, 21.692], [9.241, 1.232, 18.88], [4.582, 2.83, 22.964], [9.14, 0.869, 22.963], [3.844, 8.009, 19.082], [3.39, 7.611, 21.044], [7.264, 4.204, 23.708], [6.473, 9.99, 21.777], [1.648, 9.888, 16.021], [10.219, 6.482, 22.926], [7.666, 7.195, 24.739], [6.39, 6.068, 23.787], [5.152, 0.885, 18.024], [10.334, 9.623, 22.672], [1.958, 3.004, 22.674], [2.434, 8.1, 24.628], [7.261, 1.458, 22.376], [8.559, 5.274, 14.012], [1.08, 6.374, 24.387], [2.177, 6.263, 22.689], [2.353, 1.137, 21.034], [6.63, 6.992, 20.774], [2.846, 4.518, 21.01], [2.346, 4.479, 24.697], [3.891, 1.177, 19.527], [10.298, 1.234, 21.173], [6.387, 0.583, 14.604], [0.961, 9.994, 20.881], [5.196, 8.716, 17.412], [9.173, 4.691, 22.928], [10.5, 2.877, 19.181], [1.364, 2.913, 20.651], [5.477, 3.073, 20.005], [1.544, 6.232, 20.648], [3.477, 4.624, 22.988], [0.965, 2.836, 24.368], [10.605, 6.055, 18.915], [8.836, 7.991, 23.334], [10.349, 0.871, 24.656], [9.484, 7.889, 19.202], [10.671, 4.639, 21.13], [0.634, 7.989, 20.603], [7.833, 9.785, 23.332], [4.259, 4.602, 19.506], [10.37, 4.662, 24.709], [4.895, 4.11, 17.596], [5.85, 7.839, 22.55], [7.855, 6.296, 22.356], [5.694, 8.843, 20.047], [4.395, 6.215, 24.049], [4.761, 9.972, 23.235], [2.934, 9.869, 19.278], [9.954, 9.863, 19.537], [9.192, 4.496, 19.52], [8.082, 8.442, 21.092], [5.412, 6.379, 19.098], [1.141, 9.721, 24.262], [2.703, 7.555, 13.43], [10.483, 5.165, 16.095], [4.274, 4.515, 15.819], [8.726, 0.9, 13.064], [8.507, 0.811, 15.045], [5.656, 2.98, 15.599], [4.941, 0.814, 21.158], [7.735, 5.361, 16.796], [6.439, 6.895, 17.257], [2.867, 7.855, 17.307], [10.553, 8.316, 17.456], [3.874, 3.392, 14.215], [3.902, 8.427, 14.642], [8.867, 4.652, 15.549], [1.532, 7.382, 14.73], [8.678, 2.872, 15.564], [1.288, 6.6, 16.874], [3.942, 0.875, 15.441], [5.938, 2.499, 12.762], [2.8, 6.118, 19.074], [2.39, 9.222, 12.636], [5.026, 1.584, 14.172], [6.452, 2.566, 17.483], [2.708, 4.811, 16.495], [7.75, 0.778, 17.281], [3.918, 0.832, 12.828]]}, "run_times": ["melt and quench of 2 cells with the learned potential PET-MAD, 64 runs (170 atoms): 1,964 to 9,350 s each on 4 vCPUs (AMD EPYC, Intel Xeon).", "r²SCAN relaxation, 128 runs (170 atoms): 116 to 1,309 s each on 16 vCPUs (AMD EPYC, Intel Xeon).", "HSE06 single point, 4 runs (170 atoms): 805 to 995 s each on 16 vCPUs (Intel Xeon)."]}